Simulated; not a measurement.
{"formula": "PaCl5", "space_group": "C2/c", "property": "surface energy and band edges", "of": {"face": "(1 1 0)", "termination": "Cl, with Cl at 0.64 Å and Cl at 0.84 Å beneath it as cut"}, "method": {"name": "r²SCAN+rVV10 on a slab, with HSE06 for the band edges that are marked so", "program": "dft", "known_error": "In our tests on ten faces, ionisation energies were on average 0.4 eV off in HSE06 and 0.8 in r²SCAN, and up to 1.1 and 1.7 too low (MgO), and seven faces' affinities 0.3 and 0.4 eV off on average, and up to 0.9 and 1.2; the surface energy is untested."}, "notes": ["Layers, chains or molecules can stay where the learned potential left them, with forces under the limit, so the outer atoms' moves are unsure.", "The cut breaks no bond between nearest neighbours.", "The slab is bare and stoichiometric. A learned potential (PET-OMat) chose its cut and starting positions, from which r²SCAN+rVV10 relaxed it, with its middle held. A reconstruction may have been missed.", "The remaining notes are on the crystal's structure and ground state.", "Few compounds of Pa have been made, so a missing competing phase is likelier than usual.", "Where empty 5f levels set the gap, that in r²SCAN+rVV10 can be far narrower than a hybrid functional's, and we haven't tested it against measurement.", "With spin–orbit coupling a gap in r²SCAN+rVV10 is usually too narrow, so it needn't be nearer the real one than the gap without."], "structure": {"cell": {"a": 7.883, "b": 11.307, "c": 8.41, "beta": 106.9}, "sites": [["Pa", "4e", 0, 0.0727, 0.25], ["Cl", "4e", 0, 0.2939, 0.25], ["Cl", "8f", 0.0097, 0.131, 0.9374], ["Cl", "8f", 0.1717, 0.4326, 0.6573]], "relaxed_in": "r²SCAN+rVV10", "starting_structure": "a measured one from the Crystallography Open Database", "slab": {"atoms": 36, "thickness_A": 18.8, "surface_cell": {"a": 6.89, "b": 8.41, "gamma": 99.6}}}, "values": {"surface_energy_J_per_m2": 0.085, "ionisation_energy_eV": 8.31, "electron_affinity_eV": 5.67, "ionisation_energy_hse06_eV": 8.86, "electron_affinity_hse06_eV": 5.03, "gap_at_face_eV": 2.65, "tensile_surface_stress_averaged_over_directions_N_per_m": 0.0, "outer_atoms_move_out_from_slab_middle_A": {"Cl": 0.02}}, "ground_state": {"method": "r²SCAN+rVV10", "program": "dft", "energy_above_hull_meV_per_atom": 0, "magnetic_order": "none"}, "notes_on_the_results": {"notes": ["The values leave out spin–orbit coupling, which takes the crystal's gap from 2.65 to 2.40 eV, and can move both band edges."]}, "run_times": {"this_property": ["The learned potential PET-OMat, first guess at the structure, which DFT may not use (12 atoms): 16 s on 4 vCPUs (Intel Xeon).", "The learned potential PET-OMat, screening and relaxations of candidate slabs, 3 runs (at most 128 atoms): from 40 s (1 face) to 3.7 min (13 faces) on 16 vCPUs (Intel Xeon), summing to 5.1 min.", "r²SCAN+rVV10 relaxation in a fixed cell, 6 runs (cell with vacuum): from 22 s (24 atoms, 6 k-points, 6 steps) to 51 s (36 atoms, 6 k-points, 5 steps) on 16 vCPUs (Intel Xeon), summing to 3.5 min.", "r²SCAN+rVV10 single point, 6 runs (9 k-points, cell with vacuum): from 13 s (24 atoms) to 29 s (36 atoms) on 16 vCPUs (Intel Xeon), summing to 2.2 min.", "r²SCAN+rVV10 single point, 6 runs: from 12 s (12 atoms, 3×3×3 k-mesh) to 29 s (24 atoms, 4 k-points, cell with vacuum) on 4 vCPUs (Intel Xeon), summing to 2.1 min.", "r²SCAN+rVV10 single point with band energies, 3 runs (36 atoms, 9 k-points, bands at 20 k-points, cell with vacuum): 52 to 77 s each on 16 vCPUs (Intel Xeon), summing to 3.1 min.", "r²SCAN+rVV10 single point with band energies, 2 runs (12 atoms, bands at 1 k-point): 10 s (3×3×3 k-mesh) and 11 s (24 k-points) on 4 vCPUs (Intel Xeon).", "HSE06 single point with band energies (12 atoms, 24 k-points, bands at 3 k-points): 88 s on 16 vCPUs (Intel Xeon).", "HSE06 single point, 3 runs (24 atoms, 4 k-points, cell with vacuum): 8.2 to 18 min each on 16 vCPUs (Intel Xeon), summing to 35 min.", "Together these used 14 vCPU-hours.", "These runs were for 3 cuts of its faces together."]}}